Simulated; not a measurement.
{"formula": "Dy5S7", "space_group": "C2/m", "property": "plasma frequency and Fermi velocity", "method": {"name": "r²SCAN", "program": "Our DFT code and BoltzTraP2 26.3.1", "known_error": "In our tests on 28 metals, its plasma frequencies missed the measured ones by 13% in the median and were mostly too high, most of all in the magnets Fe and FeSn, at 1.7 and 2.6 times the measured."}, "notes": ["BoltzTraP2 interpolated the bands from 614 irreducible k-points. The sums over the Fermi surface are at 300 K, without spin–orbit coupling. The plasma frequency is Drude's, unscreened. All electrons are taken to have one mean free path λ, which isn't calculated. Correlations that make electrons heavier are left out.", "The remaining notes are on the crystal's structure and ground state.", "Dy is calculated as trivalent, with its 4f electrons held in the core, so their moment and levels are left out. Its PAW file is pslibrary's, regenerated with an added f projector that was set by agreement with VASP."], "structure": {"cell": {"a": 12.82, "b": 3.797, "c": 11.579, "beta": 104.65}, "sites": [["Dy", "2a", 0, 0, 0], ["Dy", "4i", 0.1117, 0, 0.4213], ["Dy", "4i", 0.3001, 0, 0.1878], ["S", "2d", 0, 0.5, 0.5], ["S", "4i", 0.0417, 0, 0.785], ["S", "4i", 0.2592, 0, 0.6473], ["S", "4i", 0.341, 0, 0.9486]], "relaxed_in": "r²SCAN", "starting_structure": "a calculated one from the Materials Project"}, "values": {"plasma_frequency_eV": 2.21, "rms_fermi_velocity_1e5_m_per_s": 6.2, "resistivity_times_mean_free_path_1e-16_ohm_m2": 63.9, "lowest_plasma_frequency_eV": 0.97, "highest_plasma_frequency_eV": 3.36, "resistivity_times_mean_free_path_along_best_axis_1e-16_ohm_m2": 28.4, "resistivity_times_mean_free_path_along_worst_axis_1e-16_ohm_m2": 289}, "ground_state": {"method": "r²SCAN", "program": "our DFT code", "energy_above_hull_meV_per_atom": 0, "magnetic_order_without_4f_moments": "none"}, "notes_on_the_results": {"notes": ["The plasma frequency is 3.36 eV along b, 1.55 at 10° from a and 0.97 at 10° from the normal to the ab plane, with a root mean square of 2.21. On their own k-mesh, these sums have 0.11 states per eV and atom at the Fermi level.", "The resistivity times λ is 28.4 × 10⁻¹⁶ Ω m² along b, 120 at 8° from a and 289 at 8° from the normal to the ab plane, with a harmonic mean of 63.9."]}, "run_times": {"this_property": ["Our DFT code, r²SCAN single point with band energies, 5 runs (12 atoms, 180 k-points): from 10 s (bands at 85 k-points) to 24 s (bands at 614 k-points) on 16 vCPUs (AMD EPYC), summing to 77 s.", "BoltzTraP2, band interpolation and Boltzmann transport, 3 runs (12 atoms, 3 bands): from 3 s (85 irreducible k-points) to 4 s (614 irreducible k-points) on 4 vCPUs (AMD EPYC), summing to 10 s.", "Together these used 21 vCPU-minutes."]}}